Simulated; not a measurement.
{"formula": "RbSiH5", "space_group": "Ima2", "property": "Bader charges", "method": {"name": "r²SCAN, with Bader's analysis of the density", "program": "our DFT code", "known_error": "In our tests on over 100 crystals, our DFT code's and VASP's mean charges of an element differed by 0.01 e in the median, and by about 0.3 e at most, in perchlorates, where our DFT code's match a calculation with all the electrons."}, "notes": ["A Bader charge is not an oxidation state: in a salt it's usually smaller, and in an alloy it also counts how the atoms share the space.", "Our own script averages the atoms' charges, and gives any maximum of the density on a bond between two like atoms of a non-metal or metalloid to those atoms.", "The remaining notes are on the crystal's structure and ground state.", "The gap in r²SCAN is typically 20 to 30% too narrow, by our tests."], "values": {"mean_charges_e": {"Rb": 0.85, "Si": 2.73, "H": -0.71}, "mean_basin_volumes_Å3": {"Rb": 27.5, "Si": 5.2, "H": 11.6}}, "structure": {"cell": {"a": 9.576, "b": 7.783, "c": 5.07}, "sites": [["Rb", "4a", 0, 0, 0], ["Si", "4b", 0.25, 0.0985, 0.4921], ["H", "4b", 0.25, 0.2276, 0.2063], ["H", "4b", 0.25, 0.5159, 0.2398], ["H", "4b", 0.25, 0.5536, 0.795], ["H", "8c", 0.0897, 0.1297, 0.4867]], "relaxed_in": "r²SCAN", "starting_structure": "a calculated one from the Alexandria database"}, "ground_state": {"method": "r²SCAN", "program": "our DFT code", "energy_above_hull_meV_per_atom": 38, "magnetic_order": "none"}, "notes_on_the_results": {"notes": ["The basins leave out 4% of the cell, where the density is under 0.001 electrons per bohr³."]}, "run_times": {"this_property": ["Our DFT code, r²SCAN single point with Bader charges (14 atoms, 256 k-points): 9 s on 4 vCPUs (AMD EPYC)."]}}